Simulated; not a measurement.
{"formula": "C4H14N2O10Te2V2", "space_group": "P2_1/c", "property": "refractive index and optical absorption", "method": {"name": "r²SCAN+U+rVV10 by independent particles, moved to HSE06's gap, without excitons, local fields, phonons or spin–orbit coupling", "program": "dft", "known_error": "In our tests on 54 crystals with direct gaps over 1.2 eV, it missed the refractive index measured below the gap by 3% on average, while Abbe numbers were about a quarter too high, and absorption near the edge was often only half the measured."}, "notes": ["Local fields would lower the index and the absorption most for light polarised perpendicular to its layers. In our tests on four layered semiconductors, that index less the one within the layers was 0.2 to 0.6 too high, so a large birefringence may be half the real one, and a small one many times too small or of the wrong sign. If p, d or f levels of Te form a band edge, spin–orbit coupling mixes them, which can brighten a weak or forbidden transition, though not one that parity forbids, and can shrink the spread between polarisations.", "The onsets share the error of HSE06's gap. In our tests on 35 oxides of early transition metals to which it gave over 4 eV, HSE06's gap was always wider than the measured one, mostly an edge of absorption, by 1.0 eV on average.", "Coordinates of k are in the reciprocal axes of the conventional cell.", "The remaining notes are on the crystal's structure and ground state.", "Another structure of this formula may hold other molecules, as an isomer does, and then isn't a form of the same compound.", "In our tests on oxides, the gap in r²SCAN with a U missed measured ones by 0.5 eV on average, and was about as often too wide as too narrow."], "caution": "The crystal's structure or ground state is in some doubt; see the notes after the results.", "structure": {"cell": {"a": 12.424, "b": 5.151, "c": 11.207, "beta": 114.63}, "sites": [["N", "4e", 0.181, 0.2418, 0.4823], ["H", "4e", 0.0032, 0.1358, 0.3726], ["H", "4e", 0.063, 0.1389, 0.7966], ["H", "4e", 0.063, 0.703, 0.4522], ["H", "4e", 0.0794, 0.0771, 0.1421], ["H", "4e", 0.182, 0.1407, 0.5629], ["H", "4e", 0.2227, 0.1325, 0.4362], ["H", "4e", 0.2311, 0.0925, 1.019], ["V", "4e", 0.3108, 0.6656, 0.2799], ["C", "4e", 0.0068, 0.5306, 0.437], ["C", "4e", 0.0579, 0.1912, 0.8882], ["O", "4e", 0.1878, 0.5017, 0.2098], ["O", "4e", 0.2925, 0.5689, 0.8523], ["O", "4e", 0.3134, 0.6828, 0.624], ["O", "4e", 0.3815, 0.022, 0.9486], ["O", "4e", 0.462, 0.532, 0.2812], ["Te", "4e", 0.4516, 0.7214, 0.5917]], "relaxed_in": "r²SCAN+U+rVV10 (U = 1 eV on V)", "starting_structure": "a measured one from the Crystallography Open Database"}, "values": {"refractive_index_at_long_wavelengths": 1.91, "electronic_permittivity": 3.66, "refractive_index_at_589_nm": 1.96, "refractive_index_at_589_nm_by_polarisation": {"along b": 1.92, "at 7° from a": 1.94, "nearly perpendicular to the ab plane": 2.02}, "birefringence_at_long_wavelengths": 0.078, "birefringence_at_589_nm": 0.095, "abbe_number": 25, "onset_of_direct_absorption_at_1_per_μm_eV": 4.42, "onset_above_band_gap_eV": 0.12, "onset_of_direct_absorption_at_10_per_μm_eV": 4.45, "direct_absorption_at_589_nm_per_μm": 0, "efficiency_of_an_ideal_solar_cell_0.5_μm_thick_by_direct_absorption_percent": 0.0}, "ground_state": {"method": "r²SCAN+U+rVV10", "program": "dft", "energy_above_hull_meV_per_atom": 175, "magnetic_order": "none"}, "notes_on_the_results": {"notes": ["Every transition is moved up by 1.04 eV, which makes the least direct gap 4.34 eV, as in HSE06. The band gap in HSE06 is 4.30 eV, and without phonons nothing is absorbed between the two.", "The transition across r²SCAN+U+rVV10's least direct gap, at the zone-boundary point k = (0.5, 0, 0), is forbidden or nearly so: its Kane energy 2|p|²/m is under 0.01 eV. The first transition at that point whose mean Kane energy is 1 eV or more lies 1.42 eV higher.", "Some polarisation reaches 1 per μm at 4.41 eV, and at 4.51 eV all of them do, a spread of 0.10 eV. The first polarisation lies at 5° from c and the last along b, 90° apart.", "Up to 11 eV, the mean ε₂, smoothed by 0.1 eV, has peaks of 2.0 at 4.6 eV, 4.3 at 7.1 eV and 4.4 at 8.3 eV.", "The remaining notes are on the crystal's structure and ground state.", "Another structure of this formula, a measured one (COD 4315628) in space group P-1, lies 5 meV per atom below the crystal."]}, "run_times": {"this_property": ["HSE06 single point with band energies (68 atoms, 12 k-points, bands at 6 k-points): 46 s on 32 vCPUs (Intel Xeon).", "r²SCAN+U+rVV10 single point with independent-particle optics (68 atoms, 60 k-points, 30-point k-mesh for the optics, 339 bands, k·p interpolation between the k-points): 62 s on 16 vCPUs (AMD EPYC).", "r²SCAN+U+rVV10 single point with independent-particle optics (68 atoms, 60 k-points, 1 k-point for the optics, 114 empty bands): 48 s on 16 vCPUs (AMD EPYC).", "Together these used 54 vCPU-minutes."]}}